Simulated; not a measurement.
{"formula": "TlAlSiO4", "space_group": "Pnma", "property": "self-trapping of a carrier as a small polaron", "of": {"carrier": "hole"}, "method": {"name": "r²SCAN supercell at one k-point, searched from several distortions in PBEsol, with the carrier's self-interaction avoided by taking its energy from an orbital of the distorted, neutral cell and its forces from a run with a twentieth of it, and corrected for the cell's size", "program": "VASP 6.6.1, with our DFT code for the permittivities, and pydefect 0.10.1 for the correction", "known_error": "In 34 cases in oxides and halides, of which only three were free holes, it agreed with measurement on whether a carrier traps itself."}, "notes": ["The values leave out spin–orbit coupling.", "The remaining notes are on the crystal's structure and ground state.", "The gap in r²SCAN is typically 20 to 30% too narrow, by our tests.", "With spin–orbit coupling a gap in r²SCAN is usually too narrow, so it needn't be nearer the real one than the gap without."], "caution": "The crystal's structure or ground state is in some doubt; see the notes after the results.", "structure": {"cell": {"a": 8.198, "b": 5.408, "c": 9.51}, "sites": [["Tl", "4c", 0.009, 0.25, 0.1834], ["Al", "4c", 0.3079, 0.25, 0.9124], ["Si", "4c", 0.2087, 0.25, 0.5731], ["O", "4c", 0.0148, 0.25, 0.562], ["O", "4c", 0.269, 0.25, 0.734], ["O", "8d", 0.2146, 0.5075, 0.9932]], "relaxed_in": "r²SCAN", "starting_structure": "a measured one from the Crystallography Open Database"}, "values": {"trapping_energy_eV": null}, "ground_state": {"method": "r²SCAN", "program": "our DFT code", "energy_above_hull_meV_per_atom": 0, "magnetic_order": "none"}, "notes_on_the_results": {"notes": ["The supercell has 56 atoms, and its images lie 9.8 Å apart. In that cell, at one mean-value k-point, away from Γ, VASP relaxed six starting distortions with PBEsol, and then with r²SCAN the lowest that stayed localised. In r²SCAN, at that k-point, the undistorted cell's highest filled orbital is 94% on O and 6% on Tl, counting only what lies within spheres about the atoms. The hole's level is the energy of the highest filled orbital of the distorted, neutral cell.", "Self-trapping energy: not settled, since from one starting structure the whole supercell rearranged, with its far atoms moving by 0.25 Å on average, so the crystal may be unstable, or too soft for a cell of this size. Another starting structure left the hole on a pair of O that were 2.96 Å apart, where it gains 1.06 eV over a free one at the valence-band top, so by this method the trapping energy is at least that in the crystal as it stands.", "In that state its level lies 2.66 eV above the valence-band top. These numbers, and the structure below, are only for information and may be wrong.", "The carrier is shared by two O, which close from 2.96 to 2.34 Å and hold 46% and 42% of its orbital.", "These energies already include pydefect's correction for the cell's small size, mostly for the ions' polarisation beyond it. It lowers the hole's energy by 0.47 eV and deepens its level by 0.99 eV, but those parts depend on the supercell. The correction uses a high-frequency permittivity of 3.1 to 3.2 by axis, and a static permittivity of 10 to 23 by axis. The distortion reaches right across the cell, whose far atoms move by 0.22 Å, so a larger cell might change the energy by more than usual.", "The remaining notes are on the crystal's structure and ground state.", "The crystal's relaxation began in space group P2_1/c with 28 atoms in the primitive cell, and ended within 0.03 Å of the higher symmetry of space group Pnma.", "Learned potentials relaxed some other structures of this formula and put them higher, and DFT didn't calculate them, so one may still be lower."]}, "run_times": {"this_property": ["Our DFT code, r²SCAN single point (28 atoms, 24 k-points): 19 s on 4 vCPUs (Intel Xeon).", "Our DFT code, r²SCAN single point (28 atoms, 90 k-points): 19 s on 16 vCPUs (Intel Xeon).", "Our DFT code, r²SCAN DFPT Γ-point phonons, permittivity and Born charges with their ground state (28 atoms, 24 k-points, further k-points of its own for the field's response): 62 s on 16 vCPUs (AMD EPYC).", "pydefect, finite-size charge corrections, 7 runs: 2 to 3 s each on 4 vCPUs (Intel Xeon), summing to 17 s."]}}